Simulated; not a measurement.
{"material": "amorphous La₀.₇Zn₀.₃O₁.₁₆N₀.₁₃ on GaN", "family": "amorphous insulators on GaN and silicon carbide", "design": {"channel": "GaN", "host": "La", "guest": "Zn", "share": 0.3, "nitrogen": 0.1}, "what": "one periodic stack of amorphous La₀.₇Zn₀.₃O₁.₁₆N₀.₁₃ and GaN(0001), with two interfaces", "formula": "Ga120La33Zn14H18N127O62", "method": "Quenched from the melt with the learned potential PET-MAD, and partly relaxed in r²SCAN with the channel's inner planes held. The barriers use this stack's line-up, HSE06 edges for the channel, and dielectric-dependent PBE0 edges for the vibrating glass. The channel is two mirrored halves, whose backs are capped with hydrogen and face each other across a gap.", "check_against_measurements": {"summary": "Barriers for holes were compared with 18 photoemission values from three groups, mostly of simple oxides on GaN. A change of insulator within one group's values was 0.63 eV off, against 1.03 eV for predicting no change, but among the metal oxides alone it was hardly better than predicting no change. Barriers for electrons failed the same check (1.6 eV off, no better than no change), and oxynitrides, the interface's own dipole and the other properties are unchecked.", "properties": {"barrier for holes": {"bar": "missed, with an error in a change of 0.63 eV, where 0.5 was allowed and predicting no change gives 1.03", "least_change_taken_as_resolved": "0.65 eV"}}, "failed": {"barrier for electrons": "an error in a change of 1.63 eV, against a bar of 0.50 and 1.60 for predicting no change"}}, "known_limit": "Against 12 measured cases on GaN and SiC, ten of this method's conduction edges were within about 0.8 eV, as often high as low. MgO's was about 3 eV too low, and that of an oxide of Al and Ti 1.5 eV too high. So a change in the barrier for electrons between insulators was no better than predicting none.", "caveats": ["By our own rule, a cell is partly crystallised if its cations' strongest Bragg peak is over half a perfect crystal's. Glassy ones have 0.15 to 0.4 of it, and some lie between.", "The hybrid's gaps of these glasses can miss those of real films by about 2 eV either way. Silica's is 9.9 eV against a measured 8.9 (Afanas'ev and Stesmans, 2000), and MgO's barriers on GaN are 2.3 eV for holes and 0.1 for electrons, against a measured 1.2 and 2.8 (Supardan and colleagues, 2019)."], "against_photoemission": "This very pair wasn't compared. In the check's La₂O₃ on GaN, the barrier for holes is 0.97 eV below one group's measured value. Nitrogen moves the valence edge, and this design may miss by another amount.", "quench_ps": 13.8, "partly_crystallised": false, "strongest_bragg_peak_of_the_cations": 0.265, "barriers_ev": {"electrons": 1.326, "holes": -0.671}, "r2scan_gap_at_one_k_point_ev": 0.969, "largest_force_left_ev_angstrom": 0.09, "structure_from_learned_potential": {"lattice_angstrom": [[9.567, 5.524, 0.0], [-9.567, 5.524, 0.0], [0.0, 0.0, 49.069]], "sites_fractional": [["Ga", 0.9997, 0.505, 0.5714], ["Ga", 0.1685, 0.839, 0.561], ["Ga", 0.9986, 0.0029, 0.5748], ["Ga", 0.1803, 0.3331, 0.5713], ["Ga", 0.3323, 0.675, 0.5699], ["Ga", 0.3274, 0.1532, 0.5714], ["Ga", 0.4714, 0.4775, 0.5739], ["Ga", 0.661, 0.829, 0.5753], ["Ga", 0.5129, 0.0077, 0.5703], ["Ga", 0.6656, 0.3358, 0.5714], ["Ga", 0.8299, 0.6642, 0.5767], ["Ga", 0.8445, 0.1797, 0.5735], ["N", 0.1641, 0.6688, 0.5566], ["N", 0.3422, 0.999, 0.556], ["N", 0.1632, 0.1589, 0.5583], ["N", 0.3331, 0.5096, 0.5572], ["N", 0.5037, 0.8359, 0.5585], ["N", 0.4919, 0.3257, 0.5592], ["N", 0.6574, 0.6562, 0.5632], ["N", 0.8302, 0.9995, 0.5616], ["N", 0.6776, 0.1764, 0.5582], ["N", 0.8326, 0.5046, 0.5595], ["N", 0.9955, 0.8335, 0.5608], ["N", 0.0128, 0.3425, 0.559], ["Ga", 0.1664, 0.6639, 0.517], ["Ga", 0.3374, 0.0029, 0.5167], ["Ga", 0.1657, 0.1653, 0.5188], ["Ga", 0.3337, 0.5009, 0.5181], ["Ga", 0.5013, 0.8337, 0.5188], ["Ga", 0.4992, 0.3331, 0.5191], ["Ga", 0.6646, 0.6648, 0.5209], ["Ga", 0.8322, 0.0001, 0.5204], ["Ga", 0.6693, 0.1687, 0.5187], ["Ga", 0.8332, 0.5011, 0.5194], ["Ga", 0.9951, 0.8332, 0.5186], ["Ga", 0.0018, 0.3342, 0.5192], ["N", 0.0, 0.5, 0.5058], ["N", 0.1667, 0.8333, 0.5058], ["N", 0.0, 0.0, 0.5058], ["N", 0.1667, 0.3333, 0.5058], ["N", 0.3333, 0.6667, 0.5058], ["N", 0.3333, 0.1667, 0.5058], ["N", 0.5, 0.5, 0.5058], ["N", 0.6667, 0.8333, 0.5058], ["N", 0.5, 0.0, 0.5058], ["N", 0.6667, 0.3333, 0.5058], ["N", 0.8333, 0.6667, 0.5058], ["N", 0.8333, 0.1667, 0.5058], ["Ga", 0.0, 0.5, 0.4659], ["Ga", 0.1667, 0.8333, 0.4659], ["Ga", 0.0, 0.0, 0.4659], ["Ga", 0.1667, 0.3333, 0.4659], ["Ga", 0.3333, 0.6667, 0.4659], ["Ga", 0.3333, 0.1667, 0.4659], ["Ga", 0.5, 0.5, 0.4659], ["Ga", 0.6667, 0.8333, 0.4659], ["Ga", 0.5, 0.0, 0.4659], ["Ga", 0.6667, 0.3333, 0.4659], ["Ga", 0.8333, 0.6667, 0.4659], ["Ga", 0.8333, 0.1667, 0.4659], ["N", 0.1667, 0.6667, 0.4529], ["N", 0.3333, 1.0, 0.4529], ["N", 0.1667, 0.1667, 0.4529], ["N", 0.3333, 0.5, 0.4529], ["N", 0.5, 0.8333, 0.4529], ["N", 0.5, 0.3333, 0.4529], ["N", 0.6667, 0.6667, 0.4529], ["N", 0.8333, 1.0, 0.4529], ["N", 0.6667, 0.1667, 0.4529], ["N", 0.8333, 0.5, 0.4529], ["N", 0.0, 0.8333, 0.4529], ["N", 1.0, 0.3333, 0.4529], ["Ga", 0.1667, 0.6667, 0.413], ["Ga", 0.3333, 1.0, 0.413], ["Ga", 0.1667, 0.1667, 0.413], ["Ga", 0.3333, 0.5, 0.413], ["Ga", 0.5, 0.8333, 0.413], ["Ga", 0.5, 0.3333, 0.413], ["Ga", 0.6667, 0.6667, 0.413], ["Ga", 0.8333, 1.0, 0.413], ["Ga", 0.6667, 0.1667, 0.413], ["Ga", 0.8333, 0.5, 0.413], ["Ga", 0.0, 0.8333, 0.413], ["Ga", 1.0, 0.3333, 0.413], ["N", 0.0, 0.5, 0.4], ["N", 0.1667, 0.8333, 0.4], ["N", 0.0, 0.0, 0.4], ["N", 0.1667, 0.3333, 0.4], ["N", 0.3333, 0.6667, 0.4], ["N", 0.3333, 0.1667, 0.4], ["N", 0.5, 0.5, 0.4], ["N", 0.6667, 0.8333, 0.4], ["N", 0.5, 0.0, 0.4], ["N", 0.6667, 0.3333, 0.4], ["N", 0.8333, 0.6667, 0.4], ["N", 0.8333, 0.1667, 0.4], ["Ga", 0.0, 0.5, 0.3601], ["Ga", 0.1667, 0.8333, 0.3601], ["Ga", 0.0, 0.0, 0.3601], ["Ga", 0.1667, 0.3333, 0.3601], ["Ga", 0.3333, 0.6667, 0.3601], ["Ga", 0.3333, 0.1667, 0.3601], ["Ga", 0.5, 0.5, 0.3601], ["Ga", 0.6667, 0.8333, 0.3601], ["Ga", 0.5, 0.0, 0.3601], ["Ga", 0.6667, 0.3333, 0.3601], ["Ga", 0.8333, 0.6667, 0.3601], ["Ga", 0.8333, 0.1667, 0.3601], ["N", 0.1667, 0.6667, 0.347], ["N", 0.3333, 1.0, 0.347], ["N", 0.1667, 0.1667, 0.347], ["N", 0.3333, 0.5, 0.347], ["N", 0.5, 0.8333, 0.347], ["N", 0.5, 0.3333, 0.347], ["N", 0.6667, 0.6667, 0.347], ["N", 0.8333, 1.0, 0.347], ["N", 0.6667, 0.1667, 0.347], ["N", 0.8333, 0.5, 0.347], ["N", 0.0, 0.8333, 0.347], ["N", 1.0, 0.3333, 0.347], ["H", 0.3333, 1.0, 0.3263], ["H", 0.1667, 0.1667, 0.3263], ["H", 0.3333, 0.5, 0.3263], ["H", 0.5, 0.8333, 0.3263], ["H", 0.6667, 0.6667, 0.3263], ["H", 0.6667, 0.1667, 0.3263], ["H", 0.8333, 0.5, 0.3263], ["H", 0.0, 0.8333, 0.3263], ["H", 1.0, 0.3333, 0.3263], ["Ga", 0.0019, 0.5007, 0.0093], ["Ga", 0.1636, 0.8284, 0.9978], ["Ga", 0.0066, 0.0018, 0.0011], ["Ga", 0.1579, 0.3266, 0.9993], ["Ga", 0.3376, 0.6629, 0.9981], ["Ga", 0.3336, 0.165, 0.9991], ["Ga", 0.5047, 0.4984, 0.9999], ["Ga", 0.6694, 0.8327, 0.9985], ["Ga", 0.4933, 0.9926, 0.0006], ["Ga", 0.6705, 0.3302, 0.997], ["Ga", 0.833, 0.6683, 1.0], ["Ga", 0.8296, 0.1627, 0.0081], ["N", 0.1715, 0.6661, 0.0127], ["N", 0.3279, 0.9952, 0.0126], ["N", 0.17, 0.1689, 0.0136], ["N", 0.3304, 0.4931, 0.0119], ["N", 0.5016, 0.8298, 0.0128], ["N", 0.5054, 0.3303, 0.0119], ["N", 0.6678, 0.6675, 0.0133], ["N", 0.8357, 0.9988, 0.0134], ["N", 0.6625, 0.1628, 0.0132], ["N", 0.8325, 0.4987, 0.0128], ["N", 0.001, 0.8313, 0.0133], ["N", 0.9965, 0.3308, 0.0149], ["Ga", 0.171, 0.6705, 0.0536], ["Ga", 0.332, 0.9997, 0.0525], ["Ga", 0.168, 0.1672, 0.053], ["Ga", 0.3334, 0.4994, 0.0521], ["Ga", 0.5007, 0.8327, 0.0525], ["Ga", 0.5002, 0.3328, 0.0521], ["Ga", 0.6664, 0.6668, 0.0528], ["Ga", 0.8333, 0.9969, 0.0538], ["Ga", 0.6637, 0.1665, 0.0537], ["Ga", 0.8301, 0.4998, 0.0536], ["Ga", 0.0007, 0.8328, 0.0528], ["Ga", 0.0016, 0.3325, 0.0554], ["N", 0.0, 0.5, 0.066], ["N", 0.1667, 0.8333, 0.066], ["N", 0.0, 0.0, 0.066], ["N", 0.1667, 0.3333, 0.066], ["N", 0.3333, 0.6667, 0.066], ["N", 0.3333, 0.1667, 0.066], ["N", 0.5, 0.5, 0.066], ["N", 0.6667, 0.8333, 0.066], ["N", 0.5, 0.0, 0.066], ["N", 0.6667, 0.3333, 0.066], ["N", 0.8333, 0.6667, 0.066], ["N", 0.8333, 0.1667, 0.066], ["Ga", 0.0, 0.5, 0.1059], ["Ga", 0.1667, 0.8333, 0.1059], ["Ga", 0.0, 0.0, 0.1059], ["Ga", 0.1667, 0.3333, 0.1059], ["Ga", 0.3333, 0.6667, 0.1059], ["Ga", 0.3333, 0.1667, 0.1059], ["Ga", 0.5, 0.5, 0.1059], ["Ga", 0.6667, 0.8333, 0.1059], ["Ga", 0.5, 0.0, 0.1059], ["Ga", 0.6667, 0.3333, 0.1059], ["Ga", 0.8333, 0.6667, 0.1059], ["Ga", 0.8333, 0.1667, 0.1059], ["N", 0.1667, 0.6667, 0.1189], ["N", 0.3333, 1.0, 0.1189], ["N", 0.1667, 0.1667, 0.1189], ["N", 0.3333, 0.5, 0.1189], ["N", 0.5, 0.8333, 0.1189], ["N", 0.5, 0.3333, 0.1189], ["N", 0.6667, 0.6667, 0.1189], ["N", 0.8333, 1.0, 0.1189], ["N", 0.6667, 0.1667, 0.1189], ["N", 0.8333, 0.5, 0.1189], ["N", 0.0, 0.8333, 0.1189], ["N", 1.0, 0.3333, 0.1189], ["Ga", 0.1667, 0.6667, 0.1588], ["Ga", 0.3333, 1.0, 0.1588], ["Ga", 0.1667, 0.1667, 0.1588], ["Ga", 0.3333, 0.5, 0.1588], ["Ga", 0.5, 0.8333, 0.1588], ["Ga", 0.5, 0.3333, 0.1588], ["Ga", 0.6667, 0.6667, 0.1588], ["Ga", 0.8333, 1.0, 0.1588], ["Ga", 0.6667, 0.1667, 0.1588], ["Ga", 0.8333, 0.5, 0.1588], ["Ga", 0.0, 0.8333, 0.1588], ["Ga", 1.0, 0.3333, 0.1588], ["N", 0.0, 0.5, 0.1718], ["N", 0.1667, 0.8333, 0.1718], ["N", 0.0, 0.0, 0.1718], ["N", 0.1667, 0.3333, 0.1718], ["N", 0.3333, 0.6667, 0.1718], ["N", 0.3333, 0.1667, 0.1718], ["N", 0.5, 0.5, 0.1718], ["N", 0.6667, 0.8333, 0.1718], ["N", 0.5, 0.0, 0.1718], ["N", 0.6667, 0.3333, 0.1718], ["N", 0.8333, 0.6667, 0.1718], ["N", 0.8333, 0.1667, 0.1718], ["Ga", 0.0, 0.5, 0.2117], ["Ga", 0.1667, 0.8333, 0.2117], ["Ga", 0.0, 0.0, 0.2117], ["Ga", 0.1667, 0.3333, 0.2117], ["Ga", 0.3333, 0.6667, 0.2117], ["Ga", 0.3333, 0.1667, 0.2117], ["Ga", 0.5, 0.5, 0.2117], ["Ga", 0.6667, 0.8333, 0.2117], ["Ga", 0.5, 0.0, 0.2117], ["Ga", 0.6667, 0.3333, 0.2117], ["Ga", 0.8333, 0.6667, 0.2117], ["Ga", 0.8333, 0.1667, 0.2117], ["N", 0.1667, 0.6667, 0.2248], ["N", 0.3333, 1.0, 0.2248], ["N", 0.1667, 0.1667, 0.2248], ["N", 0.3333, 0.5, 0.2248], ["N", 0.5, 0.8333, 0.2248], ["N", 0.5, 0.3333, 0.2248], ["N", 0.6667, 0.6667, 0.2248], ["N", 0.8333, 1.0, 0.2248], ["N", 0.6667, 0.1667, 0.2248], ["N", 0.8333, 0.5, 0.2248], ["N", 0.0, 0.8333, 0.2248], ["N", 1.0, 0.3333, 0.2248], ["H", 0.3333, 1.0, 0.2455], ["H", 0.1667, 0.1667, 0.2455], ["H", 0.3333, 0.5, 0.2455], ["H", 0.5, 0.8333, 0.2455], ["H", 0.6667, 0.6667, 0.2455], ["H", 0.6667, 0.1667, 0.2455], ["H", 0.8333, 0.5, 0.2455], ["H", 0.0, 0.8333, 0.2455], ["H", 1.0, 0.3333, 0.2455], ["O", 0.9807, 0.9298, 0.9167], ["O", 0.2821, 0.9894, 0.9135], ["O", 0.2246, 0.8389, 0.7109], ["La", 0.1534, 0.4557, 0.6272], ["La", 0.9472, 0.209, 0.842], ["La", 0.609, 0.5189, 0.8929], ["O", 0.721, 0.7464, 0.8749], ["O", 0.5317, 0.5923, 0.6984], ["La", 0.6797, 0.8236, 0.7149], ["O", 0.3713, 0.89, 0.6529], ["O", 0.2673, 0.2129, 0.7171], ["O", 0.3272, 0.102, 0.8346], ["La", 0.2811, 0.3415, 0.6796], ["La", 0.6148, 0.8853, 0.8717], ["N", 0.2588, 0.7912, 0.8032], ["O", 0.7664, 0.9513, 0.7557], ["O", 0.294, 0.0661, 0.6056], ["La", 0.7629, 0.6673, 0.8315], ["Zn", 0.9149, 0.8905, 0.8791], ["O", 0.3297, 0.1667, 0.9614], ["O", 0.4752, 0.7232, 0.7471], ["Zn", 0.5217, 0.6707, 0.9464], ["O", 0.0584, 0.4647, 0.8467], ["N", 0.726, 0.2236, 0.6624], ["La", 0.4984, 0.166, 0.6359], ["O", 0.6538, 0.2858, 0.7841], ["O", 0.0829, 0.9436, 0.7636], ["La", 0.528, 0.1126, 0.818], ["La", 0.5887, 0.6286, 0.6481], ["La", 0.772, 0.1553, 0.7663], ["O", 0.0542, 0.2922, 0.6641], ["O", 0.5488, 0.0288, 0.6069], ["O", 0.636, 0.8168, 0.6135], ["Zn", 0.8525, 0.8291, 0.9474], ["N", 0.69, 0.8444, 0.9594], ["O", 0.838, 0.6636, 0.9626], ["La", 0.2619, 0.5083, 0.8747], ["La", 0.979, 0.4138, 0.7019], ["La", 0.8181, 0.4623, 0.642], ["N", 0.7881, 0.8452, 0.6687], ["O", 0.1487, 0.2669, 0.9043], ["O", 0.8669, 0.0504, 0.8807], ["La", 0.1229, 0.8997, 0.8113], ["Zn", 0.4829, 0.8496, 0.6235], ["La", 0.9159, 0.5327, 0.9409], ["N", 0.4672, 0.68, 0.8392], ["O", 0.2166, 0.4841, 0.7112], ["O", 0.8475, 0.6834, 0.6155], ["O", 0.1465, 0.8, 0.9605], ["Zn", 0.5026, 0.2564, 0.7598], ["N", 0.2909, 0.361, 0.6051], ["O", 0.3472, 0.6617, 0.961], ["O", 0.9038, 0.2374, 0.609], ["Zn", 0.8924, 0.8934, 0.7678], ["Zn", 0.883, 0.8522, 0.6355], ["O", 0.5665, 0.4096, 0.6607], ["O", 0.2867, 0.7436, 0.8725], ["La", 0.3099, 0.3623, 0.9397], ["O", 0.4863, 0.9909, 0.9635], ["O", 0.1078, 0.6219, 0.6622], ["O", 0.6037, 0.573, 0.7909], ["O", 0.0078, 0.0156, 0.6136], ["Zn", 0.6129, 0.946, 0.9453], ["Zn", 0.2225, 0.1208, 0.7523], ["O", 0.6538, 0.3474, 0.6084], ["La", 0.3555, 0.8526, 0.756], ["Zn", 0.3421, 0.7495, 0.8327], ["La", 0.0378, 0.6483, 0.87], ["La", 0.1689, 0.7861, 0.6276], ["O", 0.3465, 0.2765, 0.7756], ["O", 0.0142, 0.0048, 0.9642], ["O", 0.198, 0.2948, 0.8478], ["O", 0.574, 0.4546, 0.8486], ["La", 0.5819, 0.7787, 0.792], ["La", 0.3842, 0.478, 0.7448], ["Zn", 0.6349, 0.4734, 0.698], ["O", 0.3081, 0.702, 0.6069], ["O", 0.2855, 0.5056, 0.7856], ["O", 0.5167, 0.5054, 0.9626], ["La", 0.0896, 0.5242, 0.7967], ["O", 0.8309, 0.5429, 0.9005], ["O", 0.9462, 0.2785, 0.7977], ["O", 0.5514, 0.9802, 0.7835], ["O", 0.9795, 0.5663, 0.7418], ["O", 0.2782, 0.1386, 0.6604], ["O", 0.8121, 0.7302, 0.7396], ["O", 0.4312, 0.292, 0.9057], ["O", 0.0166, 0.5494, 0.6084], ["La", 0.7721, 0.5318, 0.7671], ["O", 0.3893, 0.0708, 0.746], ["O", 0.1018, 0.5821, 0.9118], ["O", 0.7118, 0.3253, 0.9606], ["O", 0.8244, 0.8622, 0.806], ["O", 0.5285, 0.9481, 0.7079], ["La", 0.3308, 0.7139, 0.6875], ["O", 0.4364, 0.5868, 0.9104], ["La", 0.3588, 0.0652, 0.6995], ["La", 0.9801, 0.7374, 0.7119], ["La", 0.84, 0.1008, 0.6449], ["Zn", 0.6718, 0.1213, 0.695], ["O", 0.6813, 0.0724, 0.8409], ["La", 0.3876, 0.4027, 0.8163], ["Zn", 0.2097, 0.1671, 0.6232], ["O", 0.5821, 0.4128, 0.7348], ["O", 0.3574, 0.5729, 0.6553], ["Zn", 0.153, 0.9707, 0.9432], ["O", 0.1016, 0.3014, 0.9634], ["O", 0.9286, 0.6267, 0.808], ["O", 0.8364, 0.536, 0.6891], ["La", 0.3017, 0.7873, 0.9251], ["La", 0.9546, 0.1237, 0.9262], ["N", 0.0403, 0.8642, 0.8564], ["La", 0.2332, 0.111, 0.876], ["La", 0.5058, 0.164, 0.9317], ["O", 0.8208, 0.2163, 0.7218], ["O", 0.5595, 0.9798, 0.9112]]}, "structure_after_r2scan": {"lattice_angstrom": [[9.567, 5.524, 0.0], [-9.567, 5.524, 0.0], [0.0, 0.0, 49.069]], "sites_fractional": [["Ga", 0.9984, 0.5045, 0.5717], ["Ga", 0.1689, 0.8394, 0.5623], ["Ga", 0.9982, 0.0026, 0.5743], ["Ga", 0.1787, 0.3322, 0.571], ["Ga", 0.3313, 0.6749, 0.57], ["Ga", 0.3277, 0.1536, 0.5711], ["Ga", 0.4663, 0.4735, 0.575], ["Ga", 0.6588, 0.8274, 0.5748], ["Ga", 0.5118, 0.007, 0.5703], ["Ga", 0.6652, 0.3361, 0.5718], ["Ga", 0.8283, 0.6638, 0.5764], ["Ga", 0.8436, 0.1779, 0.5734], ["N", 0.1628, 0.6687, 0.5567], ["N", 0.3418, 0.9984, 0.5557], ["N", 0.1628, 0.1585, 0.5579], ["N", 0.3321, 0.5098, 0.5571], ["N", 0.5025, 0.8357, 0.5582], ["N", 0.4919, 0.3259, 0.559], ["N", 0.6558, 0.6551, 0.5628], ["N", 0.8293, 0.9984, 0.5611], ["N", 0.6773, 0.1764, 0.5583], ["N", 0.8319, 0.5042, 0.5593], ["N", 0.9953, 0.8332, 0.5603], ["N", 0.0115, 0.3421, 0.5588], ["Ga", 0.1662, 0.6643, 0.5174], ["Ga", 0.337, 0.0023, 0.5169], ["Ga", 0.1656, 0.1653, 0.5187], ["Ga", 0.334, 0.5012, 0.5184], ["Ga", 0.5011, 0.8337, 0.5189], ["Ga", 0.4992, 0.3333, 0.5193], ["Ga", 0.6639, 0.6641, 0.5213], ["Ga", 0.832, 0.9998, 0.5205], ["Ga", 0.6693, 0.1689, 0.519], ["Ga", 0.833, 0.5011, 0.5196], ["Ga", 0.9954, 0.8331, 0.519], ["Ga", 0.0018, 0.3345, 0.5193], ["N", 0.0, 0.5, 0.5058], ["N", 0.1667, 0.8333, 0.5058], ["N", 0.0, 0.0, 0.5058], ["N", 0.1667, 0.3333, 0.5058], ["N", 0.3333, 0.6667, 0.5058], ["N", 0.3333, 0.1667, 0.5058], ["N", 0.5, 0.5, 0.5058], ["N", 0.6667, 0.8333, 0.5058], ["N", 0.5, 0.0, 0.5058], ["N", 0.6667, 0.3333, 0.5058], ["N", 0.8333, 0.6667, 0.5058], ["N", 0.8333, 0.1667, 0.5058], ["Ga", 0.0, 0.5, 0.4659], ["Ga", 0.1667, 0.8333, 0.4659], ["Ga", 0.0, 0.0, 0.4659], ["Ga", 0.1667, 0.3333, 0.4659], ["Ga", 0.3333, 0.6667, 0.4659], ["Ga", 0.3333, 0.1667, 0.4659], ["Ga", 0.5, 0.5, 0.4659], ["Ga", 0.6667, 0.8333, 0.4659], ["Ga", 0.5, 0.0, 0.4659], ["Ga", 0.6667, 0.3333, 0.4659], ["Ga", 0.8333, 0.6667, 0.4659], ["Ga", 0.8333, 0.1667, 0.4659], ["N", 0.1667, 0.6667, 0.4529], ["N", 0.3333, 1.0, 0.4529], ["N", 0.1667, 0.1667, 0.4529], ["N", 0.3333, 0.5, 0.4529], ["N", 0.5, 0.8333, 0.4529], ["N", 0.5, 0.3333, 0.4529], ["N", 0.6667, 0.6667, 0.4529], ["N", 0.8333, 1.0, 0.4529], ["N", 0.6667, 0.1667, 0.4529], ["N", 0.8333, 0.5, 0.4529], ["N", 0.0, 0.8333, 0.4529], ["N", 1.0, 0.3333, 0.4529], ["Ga", 0.1667, 0.6667, 0.413], ["Ga", 0.3333, 1.0, 0.413], ["Ga", 0.1667, 0.1667, 0.413], ["Ga", 0.3333, 0.5, 0.413], ["Ga", 0.5, 0.8333, 0.413], ["Ga", 0.5, 0.3333, 0.413], ["Ga", 0.6667, 0.6667, 0.413], ["Ga", 0.8333, 1.0, 0.413], ["Ga", 0.6667, 0.1667, 0.413], ["Ga", 0.8333, 0.5, 0.413], ["Ga", 0.0, 0.8333, 0.413], ["Ga", 1.0, 0.3333, 0.413], ["N", 0.0, 0.5, 0.4], ["N", 0.1667, 0.8333, 0.4], ["N", 0.0, 0.0, 0.4], ["N", 0.1667, 0.3333, 0.4], ["N", 0.3333, 0.6667, 0.4], ["N", 0.3333, 0.1667, 0.4], ["N", 0.5, 0.5, 0.4], ["N", 0.6667, 0.8333, 0.4], ["N", 0.5, 0.0, 0.4], ["N", 0.6667, 0.3333, 0.4], ["N", 0.8333, 0.6667, 0.4], ["N", 0.8333, 0.1667, 0.4], ["Ga", 0.0, 0.5, 0.3601], ["Ga", 0.1667, 0.8333, 0.3601], ["Ga", 0.0, 0.0, 0.3601], ["Ga", 0.1667, 0.3333, 0.3601], ["Ga", 0.3333, 0.6667, 0.3601], ["Ga", 0.3333, 0.1667, 0.3601], ["Ga", 0.5, 0.5, 0.3601], ["Ga", 0.6667, 0.8333, 0.3601], ["Ga", 0.5, 0.0, 0.3601], ["Ga", 0.6667, 0.3333, 0.3601], ["Ga", 0.8333, 0.6667, 0.3601], ["Ga", 0.8333, 0.1667, 0.3601], ["N", 0.1667, 0.6667, 0.347], ["N", 0.3333, 1.0, 0.347], ["N", 0.1667, 0.1667, 0.347], ["N", 0.3333, 0.5, 0.347], ["N", 0.5, 0.8333, 0.347], ["N", 0.5, 0.3333, 0.347], ["N", 0.6667, 0.6667, 0.347], ["N", 0.8333, 1.0, 0.347], ["N", 0.6667, 0.1667, 0.347], ["N", 0.8333, 0.5, 0.347], ["N", 0.0, 0.8333, 0.347], ["N", 1.0, 0.3333, 0.347], ["H", 0.3333, 1.0, 0.3263], ["H", 0.1667, 0.1667, 0.3263], ["H", 0.3333, 0.5, 0.3263], ["H", 0.5, 0.8333, 0.3263], ["H", 0.6667, 0.6667, 0.3263], ["H", 0.6667, 0.1667, 0.3263], ["H", 0.8333, 0.5, 0.3263], ["H", 0.0, 0.8333, 0.3263], ["H", 1.0, 0.3333, 0.3263], ["Ga", 0.0018, 0.5019, 0.0085], ["Ga", 0.1632, 0.8299, 0.9973], ["Ga", 0.0071, 0.0032, 0.001], ["Ga", 0.1576, 0.3274, 0.999], ["Ga", 0.3368, 0.6639, 0.9981], ["Ga", 0.3333, 0.1672, 0.9988], ["Ga", 0.505, 0.5001, 0.9993], ["Ga", 0.6691, 0.8344, 0.9985], ["Ga", 0.4926, 0.9938, 0.0005], ["Ga", 0.6713, 0.3319, 0.9967], ["Ga", 0.8327, 0.6691, 0.9998], ["Ga", 0.8306, 0.1644, 0.0068], ["N", 0.1712, 0.6675, 0.0128], ["N", 0.3274, 0.997, 0.0126], ["N", 0.1701, 0.1704, 0.0138], ["N", 0.3305, 0.494, 0.012], ["N", 0.5012, 0.8312, 0.013], ["N", 0.5061, 0.3323, 0.0119], ["N", 0.6677, 0.6688, 0.0134], ["N", 0.8362, 0.0006, 0.0135], ["N", 0.6633, 0.164, 0.0131], ["N", 0.8327, 0.5, 0.0129], ["N", 0.0009, 0.832, 0.0134], ["N", 0.9967, 0.3324, 0.0149], ["Ga", 0.1708, 0.6705, 0.0532], ["Ga", 0.3316, 0.9999, 0.0522], ["Ga", 0.168, 0.1675, 0.0528], ["Ga", 0.3334, 0.4993, 0.0518], ["Ga", 0.5006, 0.8329, 0.0524], ["Ga", 0.5003, 0.3331, 0.0518], ["Ga", 0.6663, 0.667, 0.0526], ["Ga", 0.8333, 0.9975, 0.0535], ["Ga", 0.664, 0.1665, 0.0532], ["Ga", 0.8302, 0.5, 0.0533], ["Ga", 0.0007, 0.8329, 0.0525], ["Ga", 0.0014, 0.3327, 0.0549], ["N", 0.0, 0.5, 0.066], ["N", 0.1667, 0.8333, 0.066], ["N", 0.0, 0.0, 0.066], ["N", 0.1667, 0.3333, 0.066], ["N", 0.3333, 0.6667, 0.066], ["N", 0.3333, 0.1667, 0.066], ["N", 0.5, 0.5, 0.066], ["N", 0.6667, 0.8333, 0.066], ["N", 0.5, 0.0, 0.066], ["N", 0.6667, 0.3333, 0.066], ["N", 0.8333, 0.6667, 0.066], ["N", 0.8333, 0.1667, 0.066], ["Ga", 0.0, 0.5, 0.1059], ["Ga", 0.1667, 0.8333, 0.1059], ["Ga", 0.0, 0.0, 0.1059], ["Ga", 0.1667, 0.3333, 0.1059], ["Ga", 0.3333, 0.6667, 0.1059], ["Ga", 0.3333, 0.1667, 0.1059], ["Ga", 0.5, 0.5, 0.1059], ["Ga", 0.6667, 0.8333, 0.1059], ["Ga", 0.5, 0.0, 0.1059], ["Ga", 0.6667, 0.3333, 0.1059], ["Ga", 0.8333, 0.6667, 0.1059], ["Ga", 0.8333, 0.1667, 0.1059], ["N", 0.1667, 0.6667, 0.1189], ["N", 0.3333, 1.0, 0.1189], ["N", 0.1667, 0.1667, 0.1189], ["N", 0.3333, 0.5, 0.1189], ["N", 0.5, 0.8333, 0.1189], ["N", 0.5, 0.3333, 0.1189], ["N", 0.6667, 0.6667, 0.1189], ["N", 0.8333, 1.0, 0.1189], ["N", 0.6667, 0.1667, 0.1189], ["N", 0.8333, 0.5, 0.1189], ["N", 0.0, 0.8333, 0.1189], ["N", 1.0, 0.3333, 0.1189], ["Ga", 0.1667, 0.6667, 0.1588], ["Ga", 0.3333, 1.0, 0.1588], ["Ga", 0.1667, 0.1667, 0.1588], ["Ga", 0.3333, 0.5, 0.1588], ["Ga", 0.5, 0.8333, 0.1588], ["Ga", 0.5, 0.3333, 0.1588], ["Ga", 0.6667, 0.6667, 0.1588], ["Ga", 0.8333, 1.0, 0.1588], ["Ga", 0.6667, 0.1667, 0.1588], ["Ga", 0.8333, 0.5, 0.1588], ["Ga", 0.0, 0.8333, 0.1588], ["Ga", 1.0, 0.3333, 0.1588], ["N", 0.0, 0.5, 0.1718], ["N", 0.1667, 0.8333, 0.1718], ["N", 0.0, 0.0, 0.1718], ["N", 0.1667, 0.3333, 0.1718], ["N", 0.3333, 0.6667, 0.1718], ["N", 0.3333, 0.1667, 0.1718], ["N", 0.5, 0.5, 0.1718], ["N", 0.6667, 0.8333, 0.1718], ["N", 0.5, 0.0, 0.1718], ["N", 0.6667, 0.3333, 0.1718], ["N", 0.8333, 0.6667, 0.1718], ["N", 0.8333, 0.1667, 0.1718], ["Ga", 0.0, 0.5, 0.2117], ["Ga", 0.1667, 0.8333, 0.2117], ["Ga", 0.0, 0.0, 0.2117], ["Ga", 0.1667, 0.3333, 0.2117], ["Ga", 0.3333, 0.6667, 0.2117], ["Ga", 0.3333, 0.1667, 0.2117], ["Ga", 0.5, 0.5, 0.2117], ["Ga", 0.6667, 0.8333, 0.2117], ["Ga", 0.5, 0.0, 0.2117], ["Ga", 0.6667, 0.3333, 0.2117], ["Ga", 0.8333, 0.6667, 0.2117], ["Ga", 0.8333, 0.1667, 0.2117], ["N", 0.1667, 0.6667, 0.2248], ["N", 0.3333, 1.0, 0.2248], ["N", 0.1667, 0.1667, 0.2248], ["N", 0.3333, 0.5, 0.2248], ["N", 0.5, 0.8333, 0.2248], ["N", 0.5, 0.3333, 0.2248], ["N", 0.6667, 0.6667, 0.2248], ["N", 0.8333, 1.0, 0.2248], ["N", 0.6667, 0.1667, 0.2248], ["N", 0.8333, 0.5, 0.2248], ["N", 0.0, 0.8333, 0.2248], ["N", 1.0, 0.3333, 0.2248], ["H", 0.3333, 1.0, 0.2455], ["H", 0.1667, 0.1667, 0.2455], ["H", 0.3333, 0.5, 0.2455], ["H", 0.5, 0.8333, 0.2455], ["H", 0.6667, 0.6667, 0.2455], ["H", 0.6667, 0.1667, 0.2455], ["H", 0.8333, 0.5, 0.2455], ["H", 0.0, 0.8333, 0.2455], ["H", 1.0, 0.3333, 0.2455], ["O", 0.9735, 0.9217, 0.9172], ["O", 0.2836, 0.9937, 0.9137], ["O", 0.2289, 0.8275, 0.711], ["La", 0.155, 0.4559, 0.6277], ["La", 0.9492, 0.235, 0.8441], ["La", 0.6137, 0.5313, 0.8962], ["O", 0.7225, 0.7562, 0.8764], ["O", 0.5366, 0.6036, 0.6973], ["La", 0.6861, 0.8328, 0.7149], ["O", 0.3724, 0.8882, 0.6531], ["O", 0.2711, 0.2046, 0.7153], ["O", 0.3278, 0.1281, 0.8314], ["La", 0.2888, 0.3376, 0.6793], ["La", 0.6209, 0.9045, 0.8716], ["N", 0.2526, 0.8063, 0.8037], ["O", 0.7743, 0.9599, 0.7557], ["O", 0.2969, 0.0667, 0.6049], ["La", 0.7495, 0.665, 0.8338], ["Zn", 0.9177, 0.8988, 0.8788], ["O", 0.3288, 0.1735, 0.9616], ["O", 0.4753, 0.7274, 0.7452], ["Zn", 0.5212, 0.6779, 0.9469], ["O", 0.0765, 0.4873, 0.8467], ["N", 0.7326, 0.2325, 0.662], ["La", 0.5013, 0.167, 0.6357], ["O", 0.6449, 0.2831, 0.7837], ["O", 0.08, 0.9293, 0.7594], ["La", 0.5211, 0.1094, 0.8171], ["La", 0.5953, 0.6345, 0.6483], ["La", 0.7763, 0.1612, 0.7667], ["O", 0.0593, 0.2926, 0.6641], ["O", 0.5475, 0.0273, 0.6067], ["O", 0.6303, 0.8122, 0.6125], ["Zn", 0.8498, 0.8295, 0.948], ["N", 0.6901, 0.8495, 0.9597], ["O", 0.8335, 0.6629, 0.9627], ["La", 0.294, 0.5341, 0.8701], ["La", 0.9852, 0.4139, 0.7013], ["La", 0.8181, 0.4669, 0.6435], ["N", 0.7903, 0.8568, 0.6669], ["O", 0.1506, 0.2529, 0.9049], ["O", 0.8725, 0.0616, 0.8807], ["La", 0.1117, 0.9094, 0.8111], ["Zn", 0.4811, 0.8482, 0.6239], ["La", 0.919, 0.5413, 0.9391], ["N", 0.485, 0.7154, 0.8378], ["O", 0.2202, 0.4811, 0.7111], ["O", 0.8443, 0.6845, 0.6148], ["O", 0.1441, 0.8003, 0.9604], ["Zn", 0.499, 0.2557, 0.7577], ["N", 0.2931, 0.3588, 0.6038], ["O", 0.3445, 0.6613, 0.9613], ["O", 0.9075, 0.2313, 0.6084], ["Zn", 0.8923, 0.8895, 0.7668], ["Zn", 0.8856, 0.8558, 0.6345], ["O", 0.5708, 0.4133, 0.6615], ["O", 0.3005, 0.7588, 0.8732], ["La", 0.3078, 0.3695, 0.939], ["O", 0.4844, 0.9919, 0.9637], ["O", 0.1094, 0.6089, 0.6619], ["O", 0.595, 0.5629, 0.7933], ["O", 0.0106, 0.0172, 0.6126], ["Zn", 0.6175, 0.956, 0.9456], ["Zn", 0.2207, 0.111, 0.7503], ["O", 0.6536, 0.3504, 0.6085], ["La", 0.353, 0.8505, 0.7572], ["Zn", 0.351, 0.7712, 0.8308], ["La", 0.0503, 0.6653, 0.8689], ["La", 0.1663, 0.7806, 0.63], ["O", 0.3368, 0.2691, 0.7731], ["O", 0.0148, 0.0041, 0.9645], ["O", 0.1958, 0.3039, 0.8478], ["O", 0.5431, 0.4686, 0.8529], ["La", 0.5862, 0.7783, 0.791], ["La", 0.3812, 0.4798, 0.745], ["Zn", 0.6432, 0.4835, 0.6989], ["O", 0.3061, 0.7035, 0.6066], ["O", 0.2885, 0.5136, 0.7853], ["O", 0.5174, 0.5117, 0.9624], ["La", 0.0874, 0.5343, 0.7959], ["O", 0.8355, 0.5483, 0.8987], ["O", 0.9457, 0.2881, 0.7989], ["O", 0.5557, 0.98, 0.7833], ["O", 0.9855, 0.5662, 0.7479], ["O", 0.2809, 0.1359, 0.6589], ["O", 0.801, 0.7236, 0.7409], ["O", 0.4367, 0.3022, 0.9068], ["O", 0.0135, 0.5464, 0.6085], ["La", 0.7632, 0.5279, 0.7701], ["O", 0.3923, 0.0682, 0.7449], ["O", 0.1044, 0.5931, 0.9119], ["O", 0.7137, 0.3287, 0.9606], ["O", 0.8323, 0.8534, 0.8048], ["O", 0.5361, 0.9497, 0.7054], ["La", 0.3432, 0.7095, 0.6886], ["O", 0.437, 0.5972, 0.9109], ["La", 0.3599, 0.0539, 0.6985], ["La", 0.9887, 0.7349, 0.7184], ["La", 0.8451, 0.1027, 0.6456], ["Zn", 0.6772, 0.1306, 0.6948], ["O", 0.6859, 0.0994, 0.843], ["La", 0.3756, 0.3809, 0.815], ["Zn", 0.2122, 0.1659, 0.6227], ["O", 0.5823, 0.4198, 0.7352], ["O", 0.3612, 0.5719, 0.654], ["Zn", 0.1493, 0.9699, 0.9422], ["O", 0.0978, 0.3028, 0.9635], ["O", 0.9177, 0.621, 0.8119], ["O", 0.8454, 0.5435, 0.691], ["La", 0.3058, 0.7912, 0.9246], ["La", 0.9539, 0.1204, 0.9261], ["N", 0.0527, 0.8852, 0.8567], ["La", 0.2375, 0.1255, 0.8754], ["La", 0.503, 0.1681, 0.9318], ["O", 0.826, 0.2172, 0.7215], ["O", 0.566, 0.9938, 0.9118]]}, "definitions": "The barrier for holes is the channel's valence edge less the insulator's, and that for electrons is the insulator's conduction edge less the channel's. By our own rule, the glass's valence edge passes over one filled level for every 20 anions, which in oxides usually puts it 0.2 to 0.7 eV under the highest, and with nitrogen can put it further. Its conduction edge passes over up to as many empty levels that are spread over fewer than ten atoms.", "run_times": ["r²SCAN and HSE06 on the channel's crystal (4 atoms): 11 s on 16 vCPUs (Intel Xeon).", "melt, quench and vibrations of the glass with PET-MAD, 6 runs (98 atoms): 1,803 to 2,011 s each on 4 vCPUs (AMD EPYC).", "r²SCAN relaxation of the glass in the DFT code, 6 runs (98 atoms): 229 to 930 s each on 16 vCPUs (AMD EPYC, Intel Xeon).", "levels of the glass in the DFT code, once with HSE06 and twice with dielectric-dependent PBE0, 6 runs (98 atoms): 443 to 724 s each on 16 vCPUs (AMD EPYC, Intel Xeon).", "melt and quench of the insulator on the channel with PET-MAD, 10 runs (284 atoms): 761 to 2,189 s each on 16 vCPUs (AMD EPYC, Intel Xeon).", "r²SCAN relaxation of the stack in the DFT code, 10 runs (374 atoms): 537 to 1,206 s each on 16 vCPUs (AMD EPYC, Intel Xeon)."]}